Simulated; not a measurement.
{"material": "P6/mmm LaZn₅(0001) on Im-3m Ta(110)", "family": "joints between two conductors", "design": {"substrate": "Ta", "film": "LaZn5", "fit": 1}, "method": "One abrupt interface between two stoichiometric slabs in vacuum, at 0 K, with the film strained to the substrate. Indices are on the axes of each space group's standard setting. Each crystal was relaxed beforehand in r²SCAN+rVV10 in VASP. The learned potential PET-MAD ranked its faces and endings, and with D3 chose the arrangement, and but for magnetic metals and some other magnets set the film's thinning and inner displacements and each slab's far face, which DFT holds as they are. r²SCAN+rVV10 in our DFT code (PAW, 480 eV, dipole correction) relaxed up to 6 Å on each side of the interface, and the same atoms of each slab alone, for up to three pairs of endings. The values are those of the pair with the highest work of separation less the cost of its two cuts, which is the potential's less what the bare slabs gain in DFT.", "check_against_measurements": {"summary": "The works were compared with published values for 30 pairs. The 6 pairs of solid elements, whose values rest on estimated surface energies, were 0.27 J/m² off (root mean square), but the 24 of a metal on a carbide, nitride or boride, mostly measured as liquid drops and then raised by 28% (the median by which the solid metals' calculated surface energies exceed their liquids' measured surface tensions), were 1.3 J/m² too high on average, and their differences hardly beat predicting none (1.15 against 1.26 J/m²). The work functions of 41 faces, nearly all of elements, were 0.31 eV off, and 0.11 eV too low on average. Works between other compounds, and the distance, are unchecked. About a fifth of the library was added after this comparison: most of its magnets, ordered alloys and semimetals, every crystal of over 24 atoms, and those with Pr, Nd or a noble gas.", "properties": {"work of separation": {"bar": "missed, with an error in a change of 1.18 J/m², against a bar of 0.45 and 1.44 for predicting no change", "least_change_taken_as_resolved": "1.45 J/m²"}, "contact potential": {"bar": "missed, with an error in a change of 0.41 eV, against a bar of 0.30 and 0.82 for predicting no change", "least_change_taken_as_resolved": "0.45 eV"}}}, "warnings": ["Nothing tests how far the two crystals would react in time, or whether this interface could be grown. Other faces, endings or oxygen contents can give very different values."], "substrate": {"formula": "Ta", "space_group": "Im-3m", "lattice_lengths_A": [3.294, 3.294, 3.294], "face": "(110)", "cells_in_the_ending": 1, "outer_planes_before_relaxing": "Ta, Ta at 2.3 Å", "bare_work_function_eV": 4.96}, "film": {"formula": "LaZn5", "space_group": "P6/mmm", "lattice_lengths_A": [5.41, 5.41, 4.183], "face": "(0001)", "cells_in_the_ending": 1, "outer_planes_before_relaxing": "Zn₃, LaZn₂ at 2.1 Å", "on_the_relaxed_bare_face": "each element's outermost atom lies at a depth of 0.0 Å for Zn and 2.0 Å for La", "note": "The lattice lengths are the unstrained crystal's, and the bare levels the strained film's.", "bare_work_function_eV": 4.66}, "fit": "3 cells of LaZn₅(0001) on 10 of Ta(110), with [11-20] along [1-13], in 76.7 Å² and 104 atoms; the film is strained by +1.5% and −0.6% in the plane and −0.3% along its normal", "values": {"work_of_separation_J_per_m2": 3.8, "shortest_distance_across_A": 2.6, "contact_potential_eV": -0.3}, "standard_errors": {}, "definitions": {"work_of_separation_J_per_m2": "The energy to part the interface into two relaxed slabs, with the film still strained.", "shortest_distance_across_A": "The shortest distance between an atom of the substrate and one of the film.", "contact_potential_eV": "The film's work function less the substrate's, on the bare faces that join."}, "search": ["the learned potential PET-MAD, with D3's dispersion, relaxed 32 placings of 2 pairs of endings, and has a work of separation of 3.86 J/m² for this one", "LaZn₅ ends, before relaxing and in one cell of its face, in Zn₃, LaZn₂ at 2.1 Å"], "other_endings": ["in the same DFT with LaZn₅ ending in LaZn₂, Zn₃ at 2.1 Å, which ranks 0.72 J/m² behind: contact potential −1.18 eV and work of separation 3.07 J/m², with a bare work function of 3.79 eV for LaZn₅ and Zn–Ta nearest across (its joined cell's furthest atom, of Zn, moved 0.40 Å)"], "bonding": "shortest distance across 2.60 Å (Zn–Ta, the film's atom first); contacts within 1.17 times their covalent radii and 0.7 Å of both atoms' shortest: Zn–Ta 39.1 per nm² at 2.60–3.39 Å", "structure": {"cell_A": [[0.951, 5.379, 0.0], [-14.264, 0.0, 0.0], [0.0, 0.0, 35.84]], "symbols": "Ta Ta Ta Ta Ta Ta Ta Ta Ta Ta Ta Ta Ta Ta Ta Ta Ta Ta Ta Ta Ta Ta Ta Ta Ta Ta Ta Ta Ta Ta Ta Ta Ta Ta Ta Ta Ta Ta Ta Ta Ta Ta Ta Ta Ta Ta Ta Ta Ta Ta La Zn Zn Zn Zn Zn La Zn Zn Zn Zn Zn La Zn Zn Zn Zn Zn La Zn Zn Zn Zn Zn La Zn Zn Zn Zn Zn La Zn Zn Zn Zn Zn La Zn Zn Zn Zn Zn La Zn Zn Zn Zn Zn La Zn Zn Zn Zn Zn", "substrate_atoms": 50, "positions_from_the_learned_potential_A": [[-10.46, 5.38, 7.05], [-10.46, 1.34, 9.25], [-11.41, -0.0, 11.62], [-10.46, 1.34, 13.94], [-10.45, 5.21, 16.1], [-12.36, 2.69, 7.05], [-11.41, 4.03, 9.25], [-12.36, 2.69, 11.62], [-11.42, 3.98, 13.91], [-12.34, 2.56, 16.13], [-7.61, 5.38, 7.05], [-7.61, 1.34, 9.25], [-8.56, -0.0, 11.62], [-7.6, 1.36, 13.96], [-8.53, 0.13, 16.33], [-9.51, 2.69, 7.05], [-8.56, 4.03, 9.25], [-9.51, 2.69, 11.62], [-8.54, 4.05, 13.97], [-9.54, 2.61, 16.26], [-4.75, 5.38, 7.05], [-4.75, 1.34, 9.25], [-5.71, -0.0, 11.62], [-4.71, 1.42, 14.0], [-5.7, 0.14, 16.17], [-6.66, 2.69, 7.05], [-5.71, 4.03, 9.25], [-6.66, 2.69, 11.62], [-5.69, 4.09, 13.94], [-6.7, 2.9, 16.15], [-1.9, 5.38, 7.05], [-1.9, 1.34, 9.25], [-2.85, -0.0, 11.62], [-1.9, 1.34, 13.95], [-2.83, 0.03, 16.2], [-3.8, 2.69, 7.05], [-2.85, 4.03, 9.25], [-3.8, 2.69, 11.62], [-2.87, 4.02, 14.02], [-3.82, 2.76, 16.56], [-13.31, 5.38, 7.05], [-13.31, 1.34, 9.25], [-0.0, -0.0, 11.62], [-13.35, 1.26, 13.97], [-13.31, 5.26, 16.51], [-0.95, 2.69, 7.05], [0.0, 4.03, 9.25], [-0.95, 2.69, 11.62], [0.01, 4.03, 14.0], [-0.95, 2.6, 16.19], [-13.04, 4.84, 28.76], [-9.97, 4.22, 28.79], [-11.99, 1.88, 28.79], [-10.98, 3.05, 26.7], [-8.45, 3.94, 26.71], [-11.46, 0.36, 26.72], [-13.04, 4.84, 24.61], [-9.97, 4.23, 24.63], [-11.99, 1.86, 24.63], [-10.96, 3.09, 22.56], [-8.45, 3.95, 22.54], [-11.44, 0.41, 22.51], [-13.04, 4.99, 20.5], [-9.98, 4.28, 20.47], [-11.94, 2.06, 20.46], [-11.19, 3.72, 18.32], [-8.52, 4.0, 18.39], [-11.05, 1.1, 18.34], [-8.92, 1.26, 28.76], [-5.85, 0.63, 28.79], [-6.92, 3.68, 28.79], [-5.91, 4.85, 26.7], [-4.33, 0.36, 26.71], [-6.39, 2.15, 26.72], [-8.92, 1.26, 24.61], [-5.85, 0.65, 24.63], [-6.92, 3.66, 24.63], [-5.93, 4.8, 22.57], [-4.34, 0.32, 22.57], [-6.39, 2.11, 22.53], [-8.88, 1.25, 20.48], [-5.87, 0.44, 20.52], [-6.95, 3.63, 20.46], [-5.86, 4.41, 18.37], [-4.3, 0.23, 18.49], [-6.39, 1.73, 18.47], [-3.85, 3.05, 28.76], [-0.78, 2.42, 28.79], [-2.8, 0.09, 28.79], [-1.79, 1.26, 26.7], [-13.52, 2.15, 26.71], [-1.32, 3.95, 26.72], [-3.85, 3.05, 24.61], [-0.78, 2.44, 24.63], [-2.8, 0.07, 24.63], [-1.79, 1.26, 22.54], [-13.5, 2.2, 22.55], [-1.31, 3.94, 22.59], [-3.89, 2.91, 20.49], [-0.79, 2.53, 20.52], [-1.87, 5.36, 20.53], [-1.84, 1.28, 18.45], [-13.61, 2.16, 18.46], [-1.3, 3.99, 18.47]], "relaxed_positions_A": [[-10.46, 5.38, 7.05], [-10.46, 1.34, 9.25], [-11.41, 0.0, 11.62], [-10.46, 1.3, 13.9], [-10.42, 5.17, 16.11], [-12.36, 2.69, 7.05], [-11.41, 4.03, 9.25], [-12.36, 2.69, 11.62], [-11.42, 3.96, 13.89], [-12.33, 2.54, 16.15], [-7.61, 5.38, 7.05], [-7.61, 1.34, 9.25], [-8.56, 0.0, 11.62], [-7.6, 1.37, 13.91], [-8.52, 0.1, 16.26], [-9.51, 2.69, 7.05], [-8.56, 4.03, 9.25], [-9.51, 2.69, 11.62], [-8.54, 4.03, 13.92], [-9.53, 2.57, 16.24], [-4.75, 5.38, 7.05], [-4.75, 1.34, 9.25], [-5.71, 0.0, 11.62], [-4.72, 1.41, 13.96], [-5.7, 0.15, 16.15], [-6.66, 2.69, 7.05], [-5.71, 4.03, 9.25], [-6.66, 2.69, 11.62], [-5.68, 4.1, 13.9], [-6.69, 2.89, 16.14], [-1.9, 5.38, 7.05], [-1.9, 1.34, 9.25], [-2.85, 0.0, 11.62], [-1.89, 1.34, 13.92], [-2.83, 0.04, 16.18], [-3.8, 2.69, 7.05], [-2.85, 4.03, 9.25], [-3.8, 2.69, 11.62], [-2.86, 4.03, 13.98], [-3.81, 2.77, 16.49], [-13.31, 5.38, 7.05], [-13.31, 1.34, 9.25], [0.0, 0.0, 11.62], [-13.33, 1.27, 13.95], [-13.28, 5.28, 16.46], [-0.95, 2.69, 7.05], [0.0, 4.03, 9.25], [-0.95, 2.69, 11.62], [0.02, 4.02, 13.98], [-0.94, 2.61, 16.18], [-13.07, 4.89, 28.85], [-9.99, 4.26, 28.88], [-12.02, 1.93, 28.88], [-11.01, 3.1, 26.8], [-8.47, 3.99, 26.8], [-11.49, 0.41, 26.81], [-13.07, 4.89, 24.71], [-10.0, 4.28, 24.72], [-12.02, 1.91, 24.72], [-10.98, 3.14, 22.62], [-8.47, 3.99, 22.6], [-11.47, 0.46, 22.59], [-13.04, 5.04, 20.54], [-9.98, 4.33, 20.49], [-12.0, 2.12, 20.54], [-11.13, 3.59, 18.37], [-8.5, 4.0, 18.37], [-11.4, 0.91, 18.45], [-8.95, 1.3, 28.85], [-5.87, 0.68, 28.88], [-6.95, 3.72, 28.88], [-5.94, 4.89, 26.8], [-4.35, 0.4, 26.8], [-6.42, 2.2, 26.81], [-8.95, 1.3, 24.71], [-5.88, 0.69, 24.72], [-6.95, 3.7, 24.72], [-5.97, 4.85, 22.63], [-4.37, 0.36, 22.63], [-6.43, 2.15, 22.58], [-8.93, 1.32, 20.47], [-5.9, 0.47, 20.55], [-6.97, 3.7, 20.49], [-5.87, 4.45, 18.37], [-4.31, 0.25, 18.48], [-6.4, 1.78, 18.48], [-3.88, 3.09, 28.85], [-0.8, 2.47, 28.88], [-2.83, 0.13, 28.88], [-1.82, 1.3, 26.8], [-13.54, 2.19, 26.8], [-1.34, 3.99, 26.81], [-3.88, 3.1, 24.71], [-0.81, 2.48, 24.72], [-2.83, 0.11, 24.72], [-1.82, 1.3, 22.6], [-13.53, 2.24, 22.62], [-1.34, 3.99, 22.65], [-3.92, 2.93, 20.54], [-0.82, 2.58, 20.56], [-1.89, 5.39, 20.56], [-1.85, 1.31, 18.44], [-13.64, 2.29, 18.48], [-1.34, 4.01, 18.47]], "largest_force_eV_per_A": 0.041}, "run_times": ["structure search with the learned potential PET-MAD and D3 (104 atoms): 134 s on 16 vCPUs (AMD EPYC).", "r²SCAN+rVV10 relaxation of a slab in our DFT code, 5 runs (50 to 104 atoms): 38 to 280 s each on 16 vCPUs (AMD EPYC).", "r²SCAN+rVV10 single point of a slab in our DFT code, 5 runs (50 to 104 atoms): 18 to 203 s each on 16 vCPUs (AMD EPYC)."]}